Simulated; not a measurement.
{"formula": "RuIn3", "space_group": "P4_2/mnm", "property": "relaxed structure and ground state", "method": {"name": "PBEsol", "program": "VASP 6.6.1", "in_general": "The crystal is relaxed with density functional theory in VASP, a plane-wave PAW code, using PBEsol, a GGA functional, with spin. DFT starts from a learned potential's guess (PET-MAD or PET-OMat) where that lies near the starting structure, and from the starting structure too where the guess goes far. A few collinear magnetic orders are tried wherever a moment survives, and the relaxation keeps the starting symmetry unless such an order lowers it. All this is at 0 K, for perfectly ordered crystals, without zero-point energy, spin–orbit coupling, a Hubbard U or long-range dispersion forces. VASP gives the energies, forces and stresses, and our own optimiser moves the atoms and the cell, with the stress corrected for the finite cutoff."}, "values": {"volume_Å3_per_atom": 22.03, "density_g_per_cm3": 8.4, "formation_energy_eV_per_atom": -0.15, "band_gap_eV": 0.18, "least_direct_gap_eV": 0.59, "magnetic_order": "none"}, "structure": {"cell": {"a": 6.979, "c": 7.236}, "sites": [["Ru", "4f", 0.1537, 0.1537, 0], ["In", "4c", 0, 0.5, 0], ["In", "8j", 0.3436, 0.3436, 0.2624]], "relaxed_in": "PBEsol", "starting_structure": "a calculated one from the Materials Project", "before_relaxation": {"space_group": "P4_2/mnm", "cell": {"a": 7.029, "c": 7.314}, "sites": [["Ru", "4f", 0.1559, 0.1559, 0], ["In", "4c", 0, 0.5, 0], ["In", "8j", 0.3447, 0.3447, 0.2635]]}}, "notes_on_the_results": {"notes": ["Relaxed RuIn₃: space group P4_2/mnm, 16 atoms in the primitive cell, 22.03 Å³ per atom, 8.40 g/cm³", "Neighbours: Ru has 8 In (2 at 2.64, 2 at 2.67 and 4 at 2.76 Å) and 1 Ru at 3.03 Å. In1 has 2 Ru at 2.64 Å (180° apart) and 8 In (4 at 3.15 and 4 at 3.25 Å). In2 has 3 Ru (1 at 2.67 and 2 at 2.76 Å) and 6 In at 3.09 to 3.44 Å.", "Formation energy: −0.150 eV per atom, from hcp Ru (space group P6_3/mmc) and tetragonal In (space group I4/mmm).", "Magnetism: no moments survive from a start with parallel spins.", "Band gap (PBEsol): 0.18 eV, indirect, from a point near k = (0.46, 0.42, 0.5) to a point near k = (0, 0, 0.4). The least direct gap is 0.59 eV, at a point near k = (0.38, 0.38, 0). Here k is in the reciprocal axes of the conventional cell."]}, "run_times": {"this_calculation": ["VASP, PBEsol single point, 3 runs (16 atoms): from 73 s (54 k-points) to 1.7 min (64 k-points) on 32 vCPUs (Intel Xeon), summing to 4.1 min.", "The learned potential PET-OMat, finite-difference Hessian to precondition DFT's relaxation (16 atoms): 11 s on 4 vCPUs (AMD EPYC).", "VASP, PBEsol relaxation (16 atoms, 36 k-points, 3 steps): 3.1 min on 32 vCPUs (Intel Xeon).", "VASP, PBEsol single point with band energies (16 atoms, 54 k-points, bands at 79 k-points): 8.3 min on 32 vCPUs (Intel Xeon).", "Together these used 8.3 vCPU-hours."]}}